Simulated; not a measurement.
{"material": "ZrB₂ on Si(110)", "family": "metallic compounds on silicon and germanium", "design": {"semiconductor": "Si", "face": "(110)", "contact": "ZrB2"}, "name": "ZrB₂ on Si(110)", "semiconductor": "Si", "semiconductor_face": "(110)", "contact": "ZrB2", "contact_structure": "AlB₂ type", "contact_space_group": "P6/mmm", "spin": "none, so any magnetic order is left out", "terminating_element": null, "segregated_element": null, "method": "Periodic cells of alternating semiconductor and contact, each with two interfaces and its own orientation of the contact, which takes the strain. The learned potential PET-MAD chose each cell's endings and arrangement. Our DFT code then relaxed all but the semiconductor's middle in r²SCAN (PAW, 480 eV). A barrier joins r²SCAN's Fermi level to the bulk's HSE06 band edges through the electrostatic potential in that middle, with spin–orbit coupling in the valence edge. It and the interface energy are means of the cell's two interfaces. The interface energy is against the bulk semiconductor and the strained contact, whose strain energy is the learned potential's, at the chemical potentials given, and against the pure element for any added atoms. A relaxation has settled once its forces are under 0.12 eV/Å and the next step promises under 0.03 eV, or once they are under 0.35 eV/Å and two steps have gained under 0.03 eV.", "check_against_measurements": {"summary": "This method failed its comparison with measurements on such contacts. Against published barriers of 12 compound contacts on Si and Ge, half of them sputtered nitrides and most with one reading, it was 0.30 eV off (root mean square). The difference between two contacts was 0.36 eV off, which is worse than the 0.26 eV of predicting none, and had the right sign in only 7 of 18 pairs that differ by 0.2 eV or more. Three of the nitrides, including the worst miss, had an amorphous layer at the interface, which the calculation lacks, but it fails without them too. SiGe and interface energies are unchecked. So these values are this method's, and aren't known to be a real contact's.", "properties": {}}, "notes": ["every interface is clean and at 0 K; the search lets the outer 3 to 4 Å of each crystal mix, which for a reactive metal can take up most or all of the contact, as that may be only 11 Å thick", "the search is short and can miss the lowest arrangement, and the barriers have no image lowering or band bending", "the k-mesh is shifted to leave out the zone's centre, so states at a band's very edge aren't sampled; a negative barrier means that the Fermi level lies in the band, and its size is rough", "VASP supplied the band edges' small steps from the k-mesh to the true extrema, and the spin–orbit shift"], "electron_barrier_eV": 0.39, "hole_barrier_eV": 0.72, "hse06_band_gap_eV": 1.12, "interface_energy_J_per_m2": 1.71, "values_are": "means over the cells", "cells_without_a_result": 0, "barrier_standard_error_eV": 0.08, "barrier_standard_error_is": "from the 0.14 eV by which such a contact's cells usually scatter", "chemical_potentials_against_the_elements_eV": {"Si": 0.0, "Zr": -1.6, "B": -0.8}, "cells": [{"contact_face": "(0001)", "contact_strains_percent": [1.2, -0.9], "area_angstrom2": 104.6, "formula": "B96Si130Zr60", "electron_barrier_eV": 0.47, "hole_barrier_eV": 0.65, "interface_energy_J_per_m2": 1.46, "k_mesh": [6, 2, 1], "largest_force_eV_per_angstrom": 0.03, "relaxation_settled": true, "thickest_mixed_layer_angstrom": 0.0, "contact_atoms": 156, "contact_atoms_over_3.6_angstrom_from_the_semiconductors": 132, "structure_from_the_learned_potential": {"lattice_angstrom": [[0.0, 5.44, 0.0], [-19.232, 0.0, 0.0], [-0.976, 2.499, 41.782]], "species": ["B", "B", "B", "B", "B", "B", "B", "B", "B", "B", "B", "B", "B", "B", "B", "B", "B", "B", "B", "B", "B", "B", "B", "B", "Zr", "Zr", "Zr", "Zr", "Zr", "Zr", "Zr", "Zr", "Zr", "Zr", "Zr", "Zr", "Si", "Si", "Si", "Si", "Si", "Si", "Si", "Si", "Si", "Si", "Si", "Si", "Si", "Si", "Si", "Si", "Si", "Si", "Si", "Si", "Si", "Si", "Si", "Si", "Si", "Si", "Si", "Si", "Si", "Si", "Si", "Si", "Si", "Si", "Si", "Si", "Si", "Si", "Si", "Si", "Si", "Si", "Si", "Si", "Si", "Si", "Si", "Si", "Si", "Si", "Si", "Si", "Si", "Si", "Si", "Si", "Si", "Si", "Si", "Si", "Si", "Si", "Si", "Si", "Si", "Si", "Si", "Si", "Si", "Si", "Si", "Si", "Si", "Si", "Si", "Si", "Si", "Si", "Si", "Si", "Si", "Si", "Si", "Si", "Si", "Si", "Si", "Si", "Si", "Si", "Si", "Si", "Si", "Si", "Si", "Si", "Si", "Si", "Si", "Si", "Si", "Si", "Si", "Si", "Si", "Si", "Si", "Si", "Si", "Si", "Si", "Si", "Si", "Si", "Si", "Si", "Si", "Si", "Si", "Si", "Si", "Si", "Si", "Si", "Si", "Si", "Si", "Si", "Si", "Si", "Zr", "Zr", "Zr", "Zr", "Zr", "Zr", "Zr", "Zr", "Zr", "Zr", "Zr", "Zr", "B", "B", "B", "B", "B", "B", "B", "B", "B", "B", "B", "B", "B", "B", "B", "B", "B", "B", "B", "B", "B", "B", "B", "B", "Zr", "Zr", "Zr", "Zr", "Zr", "Zr", "Zr", "Zr", "Zr", "Zr", "Zr", "Zr", "B", "B", "B", "B", "B", "B", "B", "B", "B", "B", "B", "B", "B", "B", "B", "B", "B", "B", "B", "B", "B", "B", "B", "B", "Zr", "Zr", "Zr", "Zr", "Zr", "Zr", "Zr", "Zr", "Zr", "Zr", "Zr", "Zr", "B", "B", "B", "B", "B", "B", "B", "B", "B", "B", "B", "B", "B", "B", "B", "B", "B", "B", "B", "B", "B", "B", "B", "B", "Zr", "Zr", "Zr", "Zr", "Zr", "Zr", "Zr", "Zr", "Zr", "Zr", "Zr", "Zr"], "cartesian_positions_angstrom": [[-8.959, 2.574, -15.594], [-2.556, 2.571, -15.596], [-2.569, 4.402, -15.592], [-8.944, 4.404, -15.59], [-10.56, 1.688, -15.576], [-0.954, 1.685, -15.578], [-10.561, 5.342, -15.573], [-0.955, 5.339, -15.576], [-7.354, 1.654, -15.579], [-4.158, 1.654, -15.58], [-12.164, 4.448, -15.56], [-18.585, 4.445, -15.562], [-5.757, 2.573, -15.575], [-4.164, 5.286, -15.576], [-7.35, 5.288, -15.575], [-12.171, 2.617, -15.55], [-18.579, 2.615, -15.552], [-5.756, 4.376, -15.566], [-15.375, 4.458, -15.517], [-13.772, 5.369, -15.517], [-16.979, 5.368, -15.519], [-16.98, 1.722, -15.515], [-13.771, 1.724, -15.514], [-15.375, 2.637, -15.505], [-10.536, 3.525, -13.963], [-0.978, 3.522, -13.966], [-4.115, 3.432, -13.863], [-7.396, 3.434, -13.864], [-13.736, 3.584, -13.833], [-17.014, 3.582, -13.834], [-2.582, 0.755, -13.828], [-8.929, 0.757, -13.827], [-5.756, 0.771, -13.821], [-18.616, 0.805, -13.759], [-12.129, 0.808, -13.759], [-15.373, 0.828, -13.718], [-9.878, 2.39, -11.752], [-1.642, 2.395, -11.752], [-4.522, 4.876, -11.674], [-6.994, 4.878, -11.671], [-5.762, 2.75, -11.669], [-11.774, 4.02, -11.642], [-18.97, 4.021, -11.641], [-15.37, 3.993, -11.606], [-17.177, 2.349, -11.52], [-13.567, 2.347, -11.521], [-9.66, 1.341, -9.678], [-1.864, 1.345, -9.678], [-11.562, 5.339, -9.667], [-19.196, 5.341, -9.669], [-15.378, 5.277, -9.608], [-7.621, 0.192, -9.573], [-3.902, 0.194, -9.575], [-5.762, 1.64, -9.55], [-17.268, 1.218, -9.521], [-13.488, 1.218, -9.52], [-7.71, 4.16, -7.717], [-3.816, 4.162, -7.717], [-9.615, 2.731, -7.742], [-1.912, 2.733, -7.743], [-13.454, 2.66, -7.659], [-17.306, 2.661, -7.66], [-11.547, 4.045, -7.702], [-19.21, 4.047, -7.702], [-15.379, 3.991, -7.659], [-5.763, 2.878, -7.617], [-13.455, 1.324, -5.742], [-9.619, 1.383, -5.79], [-5.766, 1.388, -5.78], [-1.912, 1.384, -5.79], [-17.309, 1.324, -5.743], [-11.527, -0.015, -5.781], [-7.705, 0.032, -5.764], [-3.828, 0.033, -5.764], [-0.006, -0.014, -5.781], [-15.383, -0.028, -5.772], [-11.539, 4.08, -3.846], [-7.693, 4.08, -3.846], [-3.846, 4.08, -3.846], [0.0, 4.08, -3.846], [-15.386, 4.08, -3.846], [-9.616, 2.72, -3.846], [-5.77, 2.72, -3.846], [-1.923, 2.72, -3.846], [-17.309, 2.72, -3.846], [-13.462, 2.72, -3.846], [-9.616, 1.36, -1.923], [-5.77, 1.36, -1.923], [-1.923, 1.36, -1.923], [-17.309, 1.36, -1.923], [-13.462, 1.36, -1.923], [-7.693, 0.0, -1.923], [-3.846, 0.0, -1.923], [-19.232, 0.0, -1.923], [-15.386, 0.0, -1.923], [-11.539, 0.0, -1.923], [-7.693, 4.08, 0.0], [-3.846, 4.08, 0.0], [0.0, 4.08, 0.0], [-15.386, 4.08, 0.0], [-11.539, 4.08, 0.0], [-5.77, 2.72, 0.0], [-1.923, 2.72, 0.0], [-17.309, 2.72, 0.0], [-13.462, 2.72, 0.0], [-9.616, 2.72, 0.0], [-5.77, 1.36, 1.923], [-1.923, 1.36, 1.923], [-17.309, 1.36, 1.923], [-13.462, 1.36, 1.923], [-9.616, 1.36, 1.923], [-3.846, 0.0, 1.923], [-19.232, 0.0, 1.923], [-15.386, 0.0, 1.923], [-11.539, 0.0, 1.923], [-7.693, 0.0, 1.923], [-3.846, 4.08, 3.846], [0.0, 4.08, 3.846], [-15.386, 4.08, 3.846], [-11.539, 4.08, 3.846], [-7.693, 4.08, 3.846], [-1.923, 2.72, 3.846], [-17.309, 2.72, 3.846], [-13.462, 2.72, 3.846], [-9.616, 2.72, 3.846], [-5.77, 2.72, 3.846], [-1.926, 1.388, 5.773], [-17.304, 1.374, 5.781], [-13.481, 1.328, 5.764], [-9.604, 1.328, 5.764], [-5.781, 1.374, 5.781], [-0.0, 0.035, 5.744], [-15.397, -0.023, 5.79], [-11.543, -0.028, 5.781], [-7.689, -0.023, 5.79], [-3.854, 0.035, 5.744], [-11.546, 3.924, 7.619], [-1.929, 2.809, 7.66], [-19.234, 4.139, 7.662], [-3.855, 4.14, 7.662], [-5.761, 2.753, 7.702], [-17.33, 2.753, 7.703], [-7.692, 4.069, 7.742], [-15.397, 4.069, 7.743], [-13.494, 2.641, 7.715], [-9.598, 2.641, 7.716], [-0.042, 0.143, 9.523], [-3.823, 0.142, 9.524], [-11.548, 5.161, 9.553], [-13.41, 1.167, 9.57], [-9.685, 1.166, 9.571], [-1.932, 1.522, 9.609], [-17.346, 1.458, 9.669], [-5.749, 1.46, 9.669], [-15.446, 0.015, 9.68], [-7.649, 0.015, 9.68], [-0.12, 4.454, 11.524], [-3.726, 4.455, 11.525], [-1.925, 2.804, 11.607], [-17.559, 2.781, 11.641], [-5.526, 2.78, 11.642], [-11.548, 4.045, 11.671], [-12.781, 1.913, 11.67], [-10.308, 1.919, 11.671], [-15.649, 4.398, 11.753], [-7.433, 4.401, 11.752], [-1.925, 0.528, 13.716], [-17.914, 0.55, 13.757], [-5.172, 0.547, 13.754], [-14.719, 0.603, 13.826], [-8.371, 0.602, 13.825], [-11.545, 0.586, 13.82], [-3.567, 3.21, 13.834], [-0.288, 3.211, 13.835], [-9.904, 3.363, 13.864], [-13.187, 3.364, 13.864], [-16.324, 3.272, 13.966], [-6.766, 3.27, 13.965], [-1.926, 4.156, 15.504], [-0.322, 5.071, 15.513], [-3.532, 5.07, 15.511], [-0.323, 1.425, 15.517], [-3.53, 1.423, 15.516], [-1.927, 2.334, 15.516], [-11.546, 2.418, 15.563], [-5.131, 4.176, 15.548], [-17.956, 4.179, 15.551], [-13.138, 1.507, 15.574], [-9.952, 1.506, 15.573], [-11.545, 4.22, 15.574], [-13.145, 5.14, 15.578], [-9.948, 5.139, 15.577], [-5.139, 2.344, 15.559], [-17.949, 2.347, 15.562], [-6.74, 1.451, 15.572], [-16.347, 1.454, 15.575], [-16.348, 5.109, 15.576], [-6.741, 5.106, 15.574], [-14.733, 2.392, 15.59], [-8.358, 2.389, 15.589], [-14.745, 4.223, 15.594], [-8.344, 4.22, 15.592], [-0.33, 3.265, 17.312], [-17.962, 0.552, 17.324], [-3.521, 3.263, 17.31], [-1.925, 0.539, 17.296], [-6.731, 3.282, 17.346], [-5.123, 0.548, 17.32], [-9.949, 3.304, 17.351], [-8.341, 0.575, 17.348], [-13.143, 3.307, 17.354], [-11.547, 0.592, 17.349], [-16.356, 3.288, 17.351], [-14.749, 0.579, 17.351], [-17.959, 4.187, 19.109], [-16.357, 1.472, 19.118], [-1.924, 4.178, 19.096], [-0.326, 1.46, 19.1], [-5.124, 4.179, 19.102], [-3.522, 1.456, 19.095], [-8.335, 4.192, 19.116], [-6.728, 1.464, 19.109], [-11.546, 4.203, 19.126], [-9.942, 1.478, 19.122], [-14.754, 4.2, 19.124], [-13.15, 1.483, 19.126], [-17.957, 2.376, 19.11], [-16.356, 5.105, 19.119], [-1.923, 2.366, 19.096], [-0.325, 5.091, 19.1], [-5.125, 2.37, 19.102], [-3.522, 5.087, 19.096], [-8.338, 2.384, 19.116], [-6.731, 5.097, 19.11], [-11.547, 2.393, 19.126], [-9.943, 5.11, 19.122], [-14.752, 2.391, 19.124], [-13.15, 5.114, 19.126], [-0.322, 3.283, 20.885], [-17.956, 0.569, 20.895], [-3.521, 3.275, 20.876], [-1.921, 0.559, 20.883], [-6.729, 3.278, 20.881], [-5.124, 0.556, 20.88], [-9.942, 3.289, 20.892], [-8.335, 0.563, 20.888], [-13.153, 3.297, 20.9], [-11.548, 0.574, 20.899], [-16.356, 3.294, 20.897], [-14.756, 0.577, 20.904], [-17.952, 4.2, 22.68], [-16.354, 1.486, 22.685], [-1.922, 4.186, 22.662], [-0.32, 1.475, 22.671], [-5.127, 4.177, 22.654], [-3.525, 1.461, 22.657], [-8.334, 4.181, 22.659], [-6.73, 1.458, 22.654], [-11.546, 4.194, 22.671], [-9.939, 1.468, 22.665], [-14.755, 4.204, 22.685], [-13.152, 1.482, 22.679], [-17.951, 2.392, 22.681], [-16.354, 5.114, 22.685], [-1.92, 2.379, 22.663], [-0.319, 5.104, 22.672], [-5.127, 2.369, 22.654], [-3.524, 5.092, 22.657], [-8.335, 2.373, 22.659], [-6.731, 5.088, 22.655], [-11.549, 2.388, 22.672], [-9.942, 5.099, 22.665], [-14.756, 2.396, 22.685], [-13.154, 5.112, 22.679], [-0.316, 3.3, 24.459], [-17.948, 0.587, 24.47], [-3.529, 3.274, 24.432], [-1.921, 0.565, 24.433], [-6.732, 3.262, 24.434], [-5.134, 0.546, 24.429], [-9.937, 3.278, 24.436], [-8.329, 0.549, 24.431], [-13.155, 3.305, 24.463], [-11.547, 0.57, 24.438], [-16.353, 3.314, 24.486], [-14.757, 0.59, 24.473]]}, "structure_relaxed_in_r2scan": {"lattice_angstrom": [[0.0, 5.44, 0.0], [-19.232, 0.0, 0.0], [-0.978, 2.5, 41.787]], "species": ["B", "B", "B", "B", "B", "B", "B", "B", "B", "B", "B", "B", "B", "B", "B", "B", "B", "B", "B", "B", "B", "B", "B", "B", "Zr", "Zr", "Zr", "Zr", "Zr", "Zr", "Zr", "Zr", "Zr", "Zr", "Zr", "Zr", "Si", "Si", "Si", "Si", "Si", "Si", "Si", "Si", "Si", "Si", "Si", "Si", "Si", "Si", "Si", "Si", "Si", "Si", "Si", "Si", "Si", "Si", "Si", "Si", "Si", "Si", "Si", "Si", "Si", "Si", "Si", "Si", "Si", "Si", "Si", "Si", "Si", "Si", "Si", "Si", "Si", "Si", "Si", "Si", "Si", "Si", "Si", "Si", "Si", "Si", "Si", "Si", "Si", "Si", "Si", "Si", "Si", "Si", "Si", "Si", "Si", "Si", "Si", "Si", "Si", "Si", "Si", "Si", "Si", "Si", "Si", "Si", "Si", "Si", "Si", "Si", "Si", "Si", "Si", "Si", "Si", "Si", "Si", "Si", "Si", "Si", "Si", "Si", "Si", "Si", "Si", "Si", "Si", "Si", "Si", "Si", "Si", "Si", "Si", "Si", "Si", "Si", "Si", "Si", "Si", "Si", "Si", "Si", "Si", "Si", "Si", "Si", "Si", "Si", "Si", "Si", "Si", "Si", "Si", "Si", "Si", "Si", "Si", "Si", "Si", "Si", "Si", "Si", "Si", "Si", "Zr", "Zr", "Zr", "Zr", "Zr", "Zr", "Zr", "Zr", "Zr", "Zr", "Zr", "Zr", "B", "B", "B", "B", "B", "B", "B", "B", "B", "B", "B", "B", "B", "B", "B", "B", "B", "B", "B", "B", "B", "B", "B", "B", "Zr", "Zr", "Zr", "Zr", "Zr", "Zr", "Zr", "Zr", "Zr", "Zr", "Zr", "Zr", "B", "B", "B", "B", "B", "B", "B", "B", "B", "B", "B", "B", "B", "B", "B", "B", "B", "B", "B", "B", "B", "B", "B", "B", "Zr", "Zr", "Zr", "Zr", "Zr", "Zr", "Zr", "Zr", "Zr", "Zr", "Zr", "Zr", "B", "B", "B", "B", "B", "B", "B", "B", "B", "B", "B", "B", "B", "B", "B", "B", "B", "B", "B", "B", "B", "B", "B", "B", "Zr", "Zr", "Zr", "Zr", "Zr", "Zr", "Zr", "Zr", "Zr", "Zr", "Zr", "Zr"], "cartesian_positions_angstrom": [[-8.954, 2.569, -15.603], [-2.559, 2.566, -15.606], [-2.568, 4.396, -15.594], [-8.945, 4.399, -15.591], [-10.56, 1.69, -15.585], [-0.955, 1.686, -15.588], [-10.562, 5.341, -15.578], [-0.952, 5.337, -15.582], [-7.355, 1.65, -15.58], [-4.158, 1.649, -15.581], [-12.167, 4.448, -15.566], [-18.581, 4.446, -15.569], [-5.756, 2.567, -15.579], [-4.164, 5.282, -15.581], [-7.348, 5.283, -15.58], [-12.171, 2.617, -15.554], [-18.577, 2.614, -15.557], [-5.756, 4.37, -15.574], [-15.375, 4.457, -15.528], [-13.772, 5.37, -15.526], [-16.977, 5.368, -15.528], [-16.98, 1.722, -15.523], [-13.77, 1.724, -15.521], [-15.374, 2.635, -15.513], [-10.527, 3.521, -13.965], [-0.987, 3.517, -13.967], [-4.116, 3.438, -13.871], [-7.397, 3.439, -13.871], [-13.732, 3.577, -13.837], [-17.017, 3.575, -13.84], [-2.57, 0.754, -13.85], [-8.944, 0.756, -13.847], [-5.756, 0.761, -13.835], [-18.62, 0.795, -13.78], [-12.128, 0.797, -13.777], [-15.375, 0.815, -13.739], [-9.831, 2.399, -11.755], [-1.696, 2.404, -11.756], [-4.536, 4.875, -11.661], [-6.984, 4.876, -11.662], [-5.759, 2.742, -11.665], [-11.749, 4.032, -11.645], [-19.005, 4.033, -11.645], [-15.377, 3.983, -11.606], [-17.189, 2.351, -11.52], [-13.565, 2.351, -11.52], [-9.667, 1.348, -9.668], [-1.859, 1.351, -9.67], [-11.556, 5.337, -9.661], [-19.202, 5.338, -9.662], [-15.379, 5.265, -9.604], [-7.63, 0.187, -9.566], [-3.895, 0.188, -9.564], [-5.762, 1.628, -9.547], [-17.269, 1.215, -9.522], [-13.489, 1.214, -9.522], [-7.715, 4.157, -7.712], [-3.814, 4.158, -7.712], [-9.616, 2.728, -7.735], [-1.913, 2.729, -7.736], [-13.453, 2.655, -7.661], [-17.309, 2.656, -7.661], [-11.549, 4.044, -7.696], [-19.213, 4.046, -7.697], [-15.381, 3.986, -7.655], [-5.764, 2.875, -7.618], [-13.457, 1.324, -5.743], [-9.621, 1.382, -5.787], [-5.767, 1.385, -5.781], [-1.913, 1.382, -5.788], [-17.309, 1.325, -5.743], [-11.528, -0.013, -5.78], [-7.707, 0.031, -5.765], [-3.827, 0.031, -5.765], [-0.006, -0.013, -5.78], [-15.383, -0.028, -5.773], [-11.539, 4.08, -3.846], [-7.693, 4.08, -3.846], [-3.846, 4.08, -3.846], [0.0, 4.08, -3.846], [-15.386, 4.08, -3.846], [-9.616, 2.72, -3.846], [-5.77, 2.72, -3.846], [-1.923, 2.72, -3.846], [-17.309, 2.72, -3.846], [-13.462, 2.72, -3.846], [-9.616, 1.36, -1.923], [-5.77, 1.36, -1.923], [-1.923, 1.36, -1.923], [-17.309, 1.36, -1.923], [-13.462, 1.36, -1.923], [-7.693, 0.0, -1.923], [-3.846, 0.0, -1.923], [-19.232, 0.0, -1.923], [-15.386, 0.0, -1.923], [-11.539, 0.0, -1.923], [-7.693, 4.08, 0.0], [-3.846, 4.08, 0.0], [0.0, 4.08, 0.0], [-15.386, 4.08, 0.0], [-11.539, 4.08, 0.0], [-5.77, 2.72, 0.0], [-1.923, 2.72, 0.0], [-17.309, 2.72, 0.0], [-13.462, 2.72, 0.0], [-9.616, 2.72, 0.0], [-5.77, 1.36, 1.923], [-1.923, 1.36, 1.923], [-17.309, 1.36, 1.923], [-13.462, 1.36, 1.923], [-9.616, 1.36, 1.923], [-3.846, 0.0, 1.923], [-19.232, 0.0, 1.923], [-15.386, 0.0, 1.923], [-11.539, 0.0, 1.923], [-7.693, 0.0, 1.923], [-3.846, 4.08, 3.846], [0.0, 4.08, 3.846], [-15.386, 4.08, 3.846], [-11.539, 4.08, 3.846], [-7.693, 4.08, 3.846], [-1.923, 2.72, 3.846], [-17.309, 2.72, 3.846], [-13.462, 2.72, 3.846], [-9.616, 2.72, 3.846], [-5.77, 2.72, 3.846], [-1.925, 1.387, 5.773], [-17.303, 1.373, 5.78], [-13.482, 1.329, 5.765], [-9.601, 1.329, 5.765], [-5.78, 1.372, 5.78], [0.001, 0.035, 5.743], [-15.395, -0.022, 5.787], [-11.541, -0.025, 5.781], [-7.688, -0.023, 5.787], [-3.852, 0.035, 5.743], [-11.543, 3.924, 7.618], [-1.927, 2.813, 7.655], [-19.231, 4.143, 7.661], [-3.854, 4.144, 7.661], [-5.758, 2.754, 7.696], [-17.326, 2.754, 7.697], [-7.691, 4.07, 7.735], [-15.394, 4.071, 7.736], [-13.493, 2.642, 7.712], [-9.593, 2.642, 7.712], [-0.037, 0.144, 9.523], [-3.818, 0.144, 9.522], [-11.544, 5.17, 9.547], [-13.411, 1.17, 9.565], [-9.676, 1.17, 9.565], [-1.927, 1.533, 9.604], [-17.337, 1.461, 9.662], [-5.75, 1.46, 9.661], [-15.447, 0.009, 9.671], [-7.64, 0.008, 9.67], [-0.114, 4.447, 11.521], [-3.737, 4.447, 11.521], [-1.926, 2.815, 11.606], [-17.531, 2.766, 11.645], [-5.553, 2.765, 11.644], [-11.544, 4.054, 11.664], [-12.769, 1.922, 11.661], [-10.321, 1.92, 11.661], [-15.609, 4.394, 11.756], [-7.476, 4.394, 11.754], [-1.926, 0.54, 13.738], [-17.913, 0.56, 13.779], [-5.173, 0.558, 13.777], [-14.731, 0.602, 13.849], [-8.358, 0.599, 13.847], [-11.545, 0.594, 13.834], [-3.568, 3.218, 13.838], [-0.284, 3.22, 13.839], [-9.905, 3.356, 13.87], [-13.185, 3.357, 13.871], [-16.313, 3.277, 13.967], [-6.774, 3.274, 13.964], [-1.926, 4.159, 15.513], [-0.321, 5.072, 15.523], [-3.531, 5.07, 15.521], [-0.324, 1.426, 15.527], [-3.529, 1.425, 15.526], [-1.926, 2.337, 15.528], [-11.545, 2.424, 15.574], [-5.13, 4.177, 15.554], [-17.956, 4.18, 15.557], [-13.137, 1.512, 15.581], [-9.953, 1.511, 15.58], [-11.545, 4.228, 15.579], [-13.143, 5.146, 15.581], [-9.946, 5.144, 15.579], [-5.134, 2.346, 15.565], [-17.952, 2.349, 15.568], [-6.739, 1.454, 15.578], [-16.348, 1.457, 15.582], [-16.346, 5.108, 15.588], [-6.742, 5.105, 15.584], [-14.732, 2.398, 15.593], [-8.357, 2.396, 15.59], [-14.742, 4.228, 15.606], [-8.347, 4.226, 15.602], [-0.327, 3.268, 17.326], [-17.958, 0.555, 17.338], [-3.524, 3.265, 17.322], [-1.925, 0.541, 17.307], [-6.734, 3.283, 17.352], [-5.128, 0.551, 17.333], [-9.947, 3.306, 17.36], [-8.341, 0.578, 17.355], [-13.144, 3.309, 17.364], [-11.546, 0.594, 17.351], [-16.353, 3.288, 17.357], [-14.748, 0.583, 17.36], [-17.958, 4.189, 19.117], [-16.357, 1.476, 19.124], [-1.924, 4.179, 19.103], [-0.327, 1.463, 19.105], [-5.125, 4.181, 19.108], [-3.523, 1.459, 19.1], [-8.337, 4.194, 19.121], [-6.73, 1.467, 19.114], [-11.547, 4.206, 19.13], [-9.943, 1.483, 19.123], [-14.753, 4.202, 19.13], [-13.149, 1.487, 19.128], [-17.957, 2.379, 19.115], [-16.355, 5.106, 19.121], [-1.924, 2.368, 19.102], [-0.325, 5.091, 19.102], [-5.126, 2.371, 19.106], [-3.524, 5.087, 19.099], [-8.339, 2.386, 19.121], [-6.732, 5.097, 19.112], [-11.547, 2.395, 19.129], [-9.943, 5.111, 19.124], [-14.752, 2.393, 19.129], [-13.149, 5.115, 19.128], [-0.322, 3.283, 20.89], [-17.956, 0.57, 20.897], [-3.524, 3.276, 20.88], [-1.923, 0.559, 20.882], [-6.731, 3.279, 20.887], [-5.127, 0.556, 20.881], [-9.943, 3.29, 20.896], [-8.336, 0.564, 20.89], [-13.152, 3.298, 20.906], [-11.548, 0.575, 20.899], [-16.356, 3.295, 20.905], [-14.754, 0.578, 20.907], [-17.953, 4.203, 22.684], [-16.354, 1.486, 22.685], [-1.924, 4.188, 22.665], [-0.321, 1.475, 22.672], [-5.13, 4.179, 22.658], [-3.527, 1.461, 22.658], [-8.335, 4.183, 22.662], [-6.732, 1.46, 22.657], [-11.546, 4.197, 22.674], [-9.94, 1.468, 22.665], [-14.755, 4.207, 22.688], [-13.153, 1.483, 22.68], [-17.952, 2.39, 22.681], [-16.354, 5.114, 22.683], [-1.922, 2.378, 22.663], [-0.32, 5.105, 22.67], [-5.13, 2.367, 22.658], [-3.525, 5.091, 22.656], [-8.336, 2.372, 22.663], [-6.732, 5.088, 22.656], [-11.549, 2.387, 22.673], [-9.942, 5.099, 22.666], [-14.755, 2.395, 22.686], [-13.153, 5.113, 22.679], [-0.321, 3.298, 24.449], [-17.952, 0.586, 24.46], [-3.531, 3.271, 24.426], [-1.926, 0.566, 24.429], [-6.732, 3.261, 24.435], [-5.135, 0.545, 24.422], [-9.937, 3.276, 24.431], [-8.331, 0.548, 24.426], [-13.151, 3.304, 24.454], [-11.545, 0.571, 24.434], [-16.354, 3.313, 24.479], [-14.755, 0.589, 24.464]]}}, {"contact_face": "(0001)", "contact_strains_percent": [-0.9, -2.9], "area_angstrom2": 83.7, "formula": "B80Si104Zr50", "electron_barrier_eV": 0.45, "hole_barrier_eV": 0.66, "interface_energy_J_per_m2": 1.65, "k_mesh": [6, 2, 1], "largest_force_eV_per_angstrom": 0.055, "relaxation_settled": true, "thickest_mixed_layer_angstrom": 0.0, "contact_atoms": 130, "contact_atoms_over_3.6_angstrom_from_the_semiconductors": 110, "structure_from_the_learned_potential": {"lattice_angstrom": [[0.0, 5.44, 0.0], [-15.386, 0.0, 0.0], [-5.779, -0.037, 42.016]], "species": ["B", "B", "B", "B", "B", "B", "B", "B", "B", "B", "B", "B", "B", "B", "B", "B", "B", "B", "B", "B", "Zr", "Zr", "Zr", "Zr", "Zr", "Zr", "Zr", "Zr", "Zr", "Zr", "Si", "Si", "Si", "Si", "Si", "Si", "Si", "Si", "Si", "Si", "Si", "Si", "Si", "Si", "Si", "Si", "Si", "Si", "Si", "Si", "Si", "Si", "Si", "Si", "Si", "Si", "Si", "Si", "Si", "Si", "Si", "Si", "Si", "Si", "Si", "Si", "Si", "Si", "Si", "Si", "Si", "Si", "Si", "Si", "Si", "Si", "Si", "Si", "Si", "Si", "Si", "Si", "Si", "Si", "Si", "Si", "Si", "Si", "Si", "Si", "Si", "Si", "Si", "Si", "Si", "Si", "Si", "Si", "Si", "Si", "Si", "Si", "Si", "Si", "Si", "Si", "Si", "Si", "Si", "Si", "Si", "Si", "Si", "Si", "Si", "Si", "Si", "Si", "Si", "Si", "Si", "Si", "Si", "Si", "Si", "Si", "Si", "Si", "Si", "Si", "Si", "Si", "Si", "Si", "Zr", "Zr", "Zr", "Zr", "Zr", "Zr", "Zr", "Zr", "Zr", "Zr", "B", "B", "B", "B", "B", "B", "B", "B", "B", "B", "B", "B", "B", "B", "B", "B", "B", "B", "B", "B", "Zr", "Zr", "Zr", "Zr", "Zr", "Zr", "Zr", "Zr", "Zr", "Zr", "B", "B", "B", "B", "B", "B", "B", "B", "B", "B", "B", "B", "B", "B", "B", "B", "B", "B", "B", "B", "Zr", "Zr", "Zr", "Zr", "Zr", "Zr", "Zr", "Zr", "Zr", "Zr", "B", "B", "B", "B", "B", "B", "B", "B", "B", "B", "B", "B", "B", "B", "B", "B", "B", "B", "B", "B", "Zr", "Zr", "Zr", "Zr", "Zr", "Zr", "Zr", "Zr", "Zr", "Zr"], "cartesian_positions_angstrom": [[-4.995, 2.486, -15.629], [-14.219, 2.486, -15.629], [-14.228, 4.324, -15.626], [-4.986, 4.324, -15.626], [-11.139, 4.359, -15.62], [-8.074, 4.359, -15.62], [-12.681, 5.249, -15.618], [-6.533, 5.248, -15.618], [-6.536, 1.605, -15.618], [-12.677, 1.605, -15.617], [-3.453, 1.577, -15.611], [-0.374, 1.577, -15.611], [-11.137, 2.522, -15.614], [-8.077, 2.522, -15.614], [-1.914, 2.487, -15.604], [-3.447, 5.202, -15.605], [-0.381, 5.202, -15.605], [-1.914, 4.299, -15.598], [-9.607, 5.266, -15.599], [-9.607, 1.629, -15.59], [-12.68, 3.442, -13.974], [-6.532, 3.441, -13.974], [-3.494, 3.354, -13.87], [-0.331, 3.352, -13.869], [-9.606, 3.494, -13.865], [-14.232, 0.676, -13.834], [-4.978, 0.676, -13.834], [-1.913, 0.689, -13.821], [-11.15, 0.724, -13.778], [-8.06, 0.724, -13.779], [-13.296, 2.325, -11.748], [-5.908, 2.328, -11.748], [-0.676, 4.805, -11.664], [-3.151, 4.805, -11.661], [-11.42, 3.977, -11.65], [-7.784, 3.976, -11.651], [-1.917, 2.684, -11.649], [-9.603, 2.332, -11.522], [-7.677, 5.313, -9.676], [-11.541, 5.313, -9.675], [-13.437, 1.311, -9.656], [-5.78, 1.31, -9.657], [-3.765, 0.137, -9.562], [-0.066, 0.14, -9.565], [-9.608, 1.198, -9.531], [-1.916, 1.587, -9.532], [-13.458, 2.715, -7.734], [-5.762, 2.713, -7.734], [-15.362, 4.133, -7.699], [-3.858, 4.131, -7.698], [-9.61, 2.67, -7.682], [-11.528, 4.037, -7.701], [-7.69, 4.036, -7.702], [-1.917, 2.843, -7.608], [-13.45, 1.374, -5.785], [-9.612, 1.337, -5.756], [-5.774, 1.373, -5.785], [-1.92, 1.372, -5.769], [-11.54, -0.013, -5.784], [-7.686, -0.014, -5.784], [-3.859, 0.023, -5.761], [0.018, 0.023, -5.76], [-11.539, 4.08, -3.846], [-7.693, 4.08, -3.846], [-3.846, 4.08, -3.846], [0.0, 4.08, -3.846], [-9.616, 2.72, -3.846], [-5.77, 2.72, -3.846], [-1.923, 2.72, -3.846], [-13.462, 2.72, -3.846], [-9.616, 1.36, -1.923], [-5.77, 1.36, -1.923], [-1.923, 1.36, -1.923], [-13.462, 1.36, -1.923], [-7.693, 0.0, -1.923], [-3.846, 0.0, -1.923], [0.0, 0.0, -1.923], [-11.539, 0.0, -1.923], [-7.693, 4.08, 0.0], [-3.846, 4.08, 0.0], [0.0, 4.08, 0.0], [-11.539, 4.08, 0.0], [-5.77, 2.72, 0.0], [-1.923, 2.72, 0.0], [-13.462, 2.72, 0.0], [-9.616, 2.72, 0.0], [-5.77, 1.36, 1.923], [-1.923, 1.36, 1.923], [-13.462, 1.36, 1.923], [-9.616, 1.36, 1.923], [-3.846, 0.0, 1.923], [0.0, 0.0, 1.923], [-11.539, 0.0, 1.923], [-7.693, 0.0, 1.923], [-3.846, 4.08, 3.846], [0.0, 4.08, 3.846], [-11.539, 4.08, 3.846], [-7.693, 4.08, 3.846], [-1.923, 2.72, 3.846], [-13.462, 2.72, 3.846], [-9.616, 2.72, 3.846], [-5.77, 2.72, 3.846], [-1.928, 1.377, 5.785], [-13.463, 1.377, 5.785], [-9.635, 1.339, 5.762], [-5.757, 1.34, 5.762], [-0.004, 0.025, 5.754], [-11.553, -0.01, 5.782], [-7.696, -0.009, 5.768], [-3.841, -0.01, 5.782], [-7.699, 3.961, 7.608], [-13.473, 2.767, 7.701], [-1.926, 2.767, 7.701], [-15.391, 4.134, 7.681], [-5.758, 2.673, 7.697], [-9.641, 2.673, 7.695], [-3.853, 4.091, 7.731], [-11.544, 4.091, 7.732], [-7.702, 5.214, 9.534], [-15.395, 0.162, 9.533], [-5.849, 1.22, 9.557], [-9.553, 1.222, 9.555], [-3.837, 0.047, 9.656], [-11.565, 0.048, 9.656], [-1.942, 1.486, 9.673], [-13.461, 1.485, 9.672], [-15.386, 4.469, 11.523], [-7.7, 4.109, 11.648], [-13.569, 2.824, 11.646], [-1.822, 2.823, 11.647], [-8.936, 1.984, 11.657], [-6.459, 1.989, 11.658], [-11.686, 4.464, 11.745], [-3.705, 4.468, 11.745], [-1.55, 0.63, 13.773], [-13.842, 0.63, 13.774], [-7.696, 0.666, 13.816], [-4.631, 0.681, 13.829], [-10.763, 0.68, 13.829], [-15.39, 3.298, 13.863], [-6.114, 3.441, 13.866], [-9.278, 3.44, 13.867], [-3.078, 3.352, 13.971], [-12.316, 3.35, 13.972], [-15.39, 5.163, 15.584], [-15.389, 1.526, 15.594], [-7.696, 2.493, 15.592], [-9.229, 1.59, 15.6], [-6.163, 1.59, 15.601], [-7.696, 4.305, 15.599], [-1.534, 4.271, 15.608], [-13.859, 4.27, 15.608], [-6.158, 5.215, 15.606], [-9.236, 5.215, 15.606], [-12.32, 5.188, 15.612], [-3.074, 5.188, 15.612], [-3.077, 1.543, 15.613], [-12.315, 1.543, 15.613], [-13.857, 2.432, 15.615], [-1.537, 2.432, 15.615], [-10.768, 2.468, 15.622], [-4.625, 2.468, 15.622], [-4.616, 4.306, 15.624], [-10.776, 4.306, 15.624], [-4.619, 0.661, 17.402], [-3.077, 3.372, 17.407], [-7.696, 0.673, 17.395], [-6.16, 3.388, 17.399], [-10.772, 0.661, 17.401], [-9.231, 3.388, 17.399], [-13.853, 0.643, 17.396], [-12.314, 3.372, 17.407], [-1.538, 0.643, 17.396], [-15.388, 3.361, 17.399], [-3.078, 1.564, 19.202], [-1.54, 4.282, 19.203], [-6.157, 1.57, 19.202], [-4.618, 4.287, 19.203], [-9.233, 1.57, 19.202], [-7.695, 4.291, 19.202], [-12.311, 1.564, 19.202], [-10.772, 4.288, 19.203], [-15.388, 1.56, 19.201], [-13.85, 4.282, 19.203], [-3.079, 5.186, 19.203], [-1.54, 2.463, 19.204], [-6.157, 5.192, 19.202], [-4.618, 2.47, 19.203], [-9.233, 5.192, 19.202], [-7.695, 2.473, 19.202], [-12.311, 5.186, 19.203], [-10.771, 2.47, 19.203], [-15.388, 5.182, 19.202], [-13.85, 2.462, 19.203], [-4.617, 0.658, 21.005], [-3.078, 3.377, 21.004], [-7.694, 0.658, 21.004], [-6.156, 3.377, 21.005], [-10.771, 0.658, 21.004], [-9.232, 3.377, 21.004], [-13.849, 0.658, 21.005], [-12.31, 3.377, 21.004], [-1.54, 0.658, 21.005], [-15.387, 3.377, 21.004], [-3.078, 1.569, 22.807], [-1.539, 4.292, 22.806], [-6.156, 1.563, 22.808], [-4.617, 4.285, 22.807], [-9.232, 1.563, 22.808], [-7.694, 4.282, 22.808], [-12.31, 1.568, 22.807], [-10.77, 4.285, 22.807], [-15.387, 1.573, 22.808], [-13.848, 4.292, 22.806], [-3.078, 5.191, 22.808], [-1.539, 2.473, 22.807], [-6.156, 5.184, 22.808], [-4.617, 2.467, 22.807], [-9.232, 5.184, 22.808], [-7.694, 2.463, 22.808], [-12.31, 5.191, 22.808], [-10.771, 2.467, 22.807], [-15.387, 5.194, 22.808], [-13.849, 2.473, 22.807], [-4.618, 0.654, 24.611], [-3.075, 3.383, 24.606], [-7.694, 0.643, 24.617], [-6.158, 3.367, 24.614], [-10.77, 0.654, 24.611], [-9.229, 3.367, 24.613], [-13.851, 0.672, 24.614], [-12.312, 3.382, 24.606], [-1.536, 0.672, 24.614], [-15.386, 3.393, 24.613]]}, "structure_relaxed_in_r2scan": {"lattice_angstrom": [[0.0, 5.44, 0.0], [-15.386, 0.0, 0.0], [-5.78, -0.034, 42.002]], "species": ["B", "B", "B", "B", "B", "B", "B", "B", "B", "B", "B", "B", "B", "B", "B", "B", "B", "B", "B", "B", "Zr", "Zr", "Zr", "Zr", "Zr", "Zr", "Zr", "Zr", "Zr", "Zr", "Si", "Si", "Si", "Si", "Si", "Si", "Si", "Si", "Si", "Si", "Si", "Si", "Si", "Si", "Si", "Si", "Si", "Si", "Si", "Si", "Si", "Si", "Si", "Si", "Si", "Si", "Si", "Si", "Si", "Si", "Si", "Si", "Si", "Si", "Si", "Si", "Si", "Si", "Si", "Si", "Si", "Si", "Si", "Si", "Si", "Si", "Si", "Si", "Si", "Si", "Si", "Si", "Si", "Si", "Si", "Si", "Si", "Si", "Si", "Si", "Si", "Si", "Si", "Si", "Si", "Si", "Si", "Si", "Si", "Si", "Si", "Si", "Si", "Si", "Si", "Si", "Si", "Si", "Si", "Si", "Si", "Si", "Si", "Si", "Si", "Si", "Si", "Si", "Si", "Si", "Si", "Si", "Si", "Si", "Si", "Si", "Si", "Si", "Si", "Si", "Si", "Si", "Si", "Si", "Zr", "Zr", "Zr", "Zr", "Zr", "Zr", "Zr", "Zr", "Zr", "Zr", "B", "B", "B", "B", "B", "B", "B", "B", "B", "B", "B", "B", "B", "B", "B", "B", "B", "B", "B", "B", "Zr", "Zr", "Zr", "Zr", "Zr", "Zr", "Zr", "Zr", "Zr", "Zr", "B", "B", "B", "B", "B", "B", "B", "B", "B", "B", "B", "B", "B", "B", "B", "B", "B", "B", "B", "B", "Zr", "Zr", "Zr", "Zr", "Zr", "Zr", "Zr", "Zr", "Zr", "Zr", "B", "B", "B", "B", "B", "B", "B", "B", "B", "B", "B", "B", "B", "B", "B", "B", "B", "B", "B", "B", "Zr", "Zr", "Zr", "Zr", "Zr", "Zr", "Zr", "Zr", "Zr", "Zr"], "cartesian_positions_angstrom": [[-4.991, 2.483, -15.636], [-14.223, 2.483, -15.636], [-14.228, 4.317, -15.625], [-4.986, 4.317, -15.625], [-11.138, 4.354, -15.624], [-8.077, 4.354, -15.624], [-12.68, 5.246, -15.62], [-6.534, 5.246, -15.62], [-6.536, 1.603, -15.624], [-12.679, 1.603, -15.624], [-3.454, 1.571, -15.611], [-0.375, 1.571, -15.611], [-11.136, 2.521, -15.615], [-8.078, 2.521, -15.615], [-1.914, 2.483, -15.608], [-3.448, 5.2, -15.61], [-0.381, 5.2, -15.61], [-1.914, 4.291, -15.604], [-9.607, 5.263, -15.601], [-9.607, 1.626, -15.594], [-12.688, 3.433, -13.971], [-6.526, 3.434, -13.971], [-3.492, 3.36, -13.88], [-0.337, 3.36, -13.879], [-9.607, 3.48, -13.871], [-14.224, 0.674, -13.856], [-4.99, 0.674, -13.856], [-1.914, 0.68, -13.837], [-11.158, 0.71, -13.811], [-8.056, 0.71, -13.81], [-13.34, 2.334, -11.742], [-5.879, 2.332, -11.743], [-0.692, 4.805, -11.651], [-3.142, 4.805, -11.652], [-11.452, 3.995, -11.647], [-7.764, 3.995, -11.647], [-1.916, 2.674, -11.646], [-9.608, 2.344, -11.526], [-7.676, 5.31, -9.661], [-11.545, 5.31, -9.661], [-13.429, 1.318, -9.643], [-5.792, 1.317, -9.643], [-3.777, 0.132, -9.554], [-0.058, 0.133, -9.553], [-9.611, 1.2, -9.538], [-1.918, 1.574, -9.532], [-13.46, 2.709, -7.723], [-5.764, 2.708, -7.723], [-15.362, 4.127, -7.694], [-3.862, 4.126, -7.694], [-9.612, 2.662, -7.684], [-11.531, 4.031, -7.694], [-7.693, 4.03, -7.694], [-1.919, 2.838, -7.61], [-13.452, 1.37, -5.779], [-9.614, 1.336, -5.754], [-5.775, 1.369, -5.779], [-1.921, 1.368, -5.769], [-11.539, -0.015, -5.783], [-7.688, -0.015, -5.783], [-3.86, 0.02, -5.761], [0.019, 0.02, -5.761], [-11.539, 4.08, -3.846], [-7.693, 4.08, -3.846], [-3.846, 4.08, -3.846], [0.0, 4.08, -3.846], [-9.616, 2.72, -3.846], [-5.77, 2.72, -3.846], [-1.923, 2.72, -3.846], [-13.462, 2.72, -3.846], [-9.616, 1.36, -1.923], [-5.77, 1.36, -1.923], [-1.923, 1.36, -1.923], [-13.462, 1.36, -1.923], [-7.693, 0.0, -1.923], [-3.846, 0.0, -1.923], [0.0, 0.0, -1.923], [-11.539, 0.0, -1.923], [-7.693, 4.08, 0.0], [-3.846, 4.08, 0.0], [0.0, 4.08, 0.0], [-11.539, 4.08, 0.0], [-5.77, 2.72, 0.0], [-1.923, 2.72, 0.0], [-13.462, 2.72, 0.0], [-9.616, 2.72, 0.0], [-5.77, 1.36, 1.923], [-1.923, 1.36, 1.923], [-13.462, 1.36, 1.923], [-9.616, 1.36, 1.923], [-3.846, 0.0, 1.923], [0.0, 0.0, 1.923], [-11.539, 0.0, 1.923], [-7.693, 0.0, 1.923], [-3.846, 4.08, 3.846], [0.0, 4.08, 3.846], [-11.539, 4.08, 3.846], [-7.693, 4.08, 3.846], [-1.923, 2.72, 3.846], [-13.462, 2.72, 3.846], [-9.616, 2.72, 3.846], [-5.77, 2.72, 3.846], [-1.927, 1.375, 5.784], [-13.462, 1.375, 5.784], [-9.634, 1.34, 5.762], [-5.755, 1.34, 5.762], [-0.002, 0.024, 5.754], [-11.548, -0.01, 5.779], [-7.694, -0.009, 5.769], [-3.841, -0.01, 5.779], [-7.696, 3.961, 7.61], [-13.47, 2.769, 7.694], [-1.922, 2.769, 7.694], [-15.389, 4.138, 7.684], [-5.753, 2.673, 7.695], [-9.639, 2.673, 7.695], [-3.851, 4.091, 7.724], [-11.541, 4.091, 7.724], [-7.696, 5.223, 9.533], [-15.389, 0.158, 9.539], [-5.837, 1.225, 9.554], [-9.556, 1.225, 9.555], [-3.822, 0.04, 9.646], [-11.571, 0.041, 9.646], [-1.938, 1.488, 9.661], [-13.455, 1.488, 9.661], [-15.388, 4.453, 11.528], [-7.695, 4.12, 11.647], [-13.546, 2.801, 11.648], [-1.846, 2.802, 11.648], [-8.921, 1.989, 11.654], [-6.471, 1.989, 11.654], [-11.66, 4.463, 11.745], [-3.733, 4.462, 11.744], [-1.553, 0.643, 13.811], [-13.837, 0.643, 13.812], [-7.695, 0.674, 13.839], [-4.619, 0.679, 13.858], [-10.771, 0.679, 13.858], [-15.388, 3.314, 13.873], [-6.118, 3.434, 13.882], [-9.272, 3.434, 13.882], [-3.083, 3.359, 13.973], [-12.307, 3.359, 13.973], [-15.388, 5.167, 15.596], [-15.388, 1.529, 15.603], [-7.695, 2.502, 15.606], [-9.228, 1.593, 15.613], [-6.162, 1.593, 15.613], [-7.695, 4.31, 15.611], [-1.531, 4.272, 15.617], [-13.859, 4.272, 15.618], [-6.156, 5.221, 15.613], [-9.234, 5.221, 15.614], [-12.316, 5.189, 15.626], [-3.074, 5.189, 15.626], [-3.075, 1.547, 15.622], [-12.315, 1.547, 15.622], [-13.857, 2.438, 15.626], [-1.532, 2.438, 15.626], [-10.767, 2.475, 15.628], [-4.623, 2.475, 15.628], [-4.618, 4.31, 15.638], [-10.772, 4.31, 15.638], [-4.618, 0.665, 17.419], [-3.077, 3.376, 17.419], [-7.695, 0.675, 17.41], [-6.159, 3.391, 17.419], [-10.772, 0.665, 17.419], [-9.231, 3.391, 17.419], [-13.853, 0.647, 17.415], [-12.313, 3.376, 17.419], [-1.537, 0.647, 17.415], [-15.388, 3.365, 17.419], [-3.078, 1.566, 19.208], [-1.54, 4.282, 19.209], [-6.157, 1.572, 19.206], [-4.617, 4.288, 19.208], [-9.233, 1.572, 19.206], [-7.695, 4.292, 19.207], [-12.312, 1.566, 19.208], [-10.773, 4.288, 19.208], [-15.388, 1.563, 19.206], [-13.849, 4.282, 19.209], [-3.079, 5.189, 19.207], [-1.54, 2.467, 19.208], [-6.157, 5.195, 19.206], [-4.618, 2.474, 19.207], [-9.233, 5.195, 19.206], [-7.695, 2.476, 19.207], [-12.311, 5.189, 19.207], [-10.772, 2.474, 19.207], [-15.388, 5.184, 19.206], [-13.849, 2.467, 19.208], [-4.618, 0.659, 21.003], [-3.079, 3.379, 21.003], [-7.695, 0.659, 21.003], [-6.157, 3.379, 21.003], [-10.772, 0.659, 21.003], [-9.233, 3.379, 21.003], [-13.85, 0.659, 21.003], [-12.311, 3.379, 21.003], [-1.539, 0.659, 21.003], [-15.388, 3.379, 21.003], [-3.078, 1.569, 22.798], [-1.54, 4.291, 22.798], [-6.156, 1.563, 22.8], [-4.617, 4.284, 22.798], [-9.232, 1.563, 22.8], [-7.694, 4.282, 22.799], [-12.311, 1.569, 22.798], [-10.772, 4.284, 22.798], [-15.388, 1.573, 22.8], [-13.849, 4.291, 22.798], [-3.077, 5.192, 22.798], [-1.54, 2.475, 22.797], [-6.156, 5.186, 22.8], [-4.617, 2.47, 22.798], [-9.232, 5.186, 22.8], [-7.694, 2.466, 22.799], [-12.312, 5.192, 22.798], [-10.772, 2.47, 22.798], [-15.387, 5.195, 22.799], [-13.849, 2.476, 22.797], [-4.618, 0.653, 24.586], [-3.076, 3.382, 24.586], [-7.694, 0.643, 24.595], [-6.159, 3.368, 24.586], [-10.771, 0.653, 24.586], [-9.23, 3.368, 24.586], [-13.853, 0.672, 24.59], [-12.313, 3.382, 24.586], [-1.536, 0.672, 24.59], [-15.387, 3.393, 24.585]]}}, {"contact_face": "(10-10)", "contact_strains_percent": [4.2, -0.9], "area_angstrom2": 104.6, "formula": "B90Si130Zr54", "electron_barrier_eV": 0.26, "hole_barrier_eV": 0.86, "interface_energy_J_per_m2": 2.02, "k_mesh": [4, 2, 1], "largest_force_eV_per_angstrom": 0.093, "relaxation_settled": true, "thickest_mixed_layer_angstrom": 0.0, "contact_atoms": 144, "contact_atoms_over_3.6_angstrom_from_the_semiconductors": 93, "structure_from_the_learned_potential": {"lattice_angstrom": [[-7.693, 5.44, 0.0], [-3.846, -10.879, 0.0], [-0.693, 7.223, 39.919]], "species": ["Zr", "Zr", "Zr", "Zr", "Zr", "Zr", "Zr", "Zr", "Zr", "B", "B", "B", "B", "B", "B", "B", "B", "B", "B", "B", "B", "B", "B", "B", "B", "B", "B", "Zr", "Zr", "Zr", "Zr", "Zr", "Zr", "Zr", "Zr", "Zr", "Si", "Si", "Si", "Si", "Si", "Si", "Si", "Si", "Si", "Si", "Si", "Si", "Si", "Si", "Si", "Si", "Si", "Si", "Si", "Si", "Si", "Si", "Si", "Si", "Si", "Si", "Si", "Si", "Si", "Si", "Si", "Si", "Si", "Si", "Si", "Si", "Si", "Si", "Si", "Si", "Si", "Si", "Si", "Si", "Si", "Si", "Si", "Si", "Si", "Si", "Si", "Si", "Si", "Si", "Si", "Si", "Si", "Si", "Si", "Si", "Si", "Si", "Si", "Si", "Si", "Si", "Si", "Si", "Si", "Si", "Si", "Si", "Si", "Si", "Si", "Si", "Si", "Si", "Si", "Si", "Si", "Si", "Si", "Si", "Si", "Si", "Si", "Si", "Si", "Si", "Si", "Si", "Si", "Si", "Si", "Si", "Si", "Si", "Si", "Si", "Si", "Si", "Si", "Si", "Si", "Si", "Si", "Si", "Si", "Si", "Si", "Si", "Si", "Si", "Si", "Si", "Si", "Si", "Si", "Si", "Si", "Si", "Si", "Si", "Si", "Si", "Si", "Si", "Si", "Si", "Zr", "Zr", "Zr", "Zr", "Zr", "Zr", "Zr", "Zr", "Zr", "B", "B", "B", "B", "B", "B", "B", "B", "B", "B", "B", "B", "B", "B", "B", "B", "B", "B", "Zr", "Zr", "Zr", "Zr", "Zr", "Zr", "Zr", "Zr", "Zr", "B", "B", "B", "B", "B", "B", "B", "B", "B", "B", "B", "B", "B", "B", "B", "B", "B", "B", "Zr", "Zr", "Zr", "Zr", "Zr", "Zr", "Zr", "Zr", "Zr", "B", "B", "B", "B", "B", "B", "B", "B", "B", "B", "B", "B", "B", "B", "B", "B", "B", "B", "Zr", "Zr", "Zr", "Zr", "Zr", "Zr", "Zr", "Zr", "Zr", "B", "B", "B", "B", "B", "B", "B", "B", "B", "B", "B", "B", "B", "B", "B", "B", "B", "B"], "cartesian_positions_angstrom": [[-2.874, 0.69, -16.728], [-4.998, -2.319, -16.714], [-4.598, -7.18, -16.714], [-5.441, 2.494, -16.722], [-8.001, 4.325, -16.722], [-7.155, -5.368, -16.706], [-2.441, -4.131, -16.705], [-7.573, -0.514, -16.689], [-9.715, -3.546, -16.688], [-6.961, -7.81, -15.824], [-2.635, -1.691, -15.825], [-4.797, -4.751, -15.793], [-7.791, 1.916, -15.79], [-9.496, -5.977, -15.79], [-5.209, 0.095, -15.79], [-4.387, -9.598, -15.789], [-7.37, -2.937, -15.758], [-9.918, -1.124, -15.757], [-3.918, -0.784, -15.0], [-5.674, -8.714, -15.0], [-1.354, -2.584, -14.977], [-8.239, -6.916, -14.975], [-8.642, -2.029, -14.923], [-6.052, -3.846, -14.918], [-3.544, -5.657, -14.916], [-6.491, 1.004, -14.886], [-10.796, -5.065, -14.884], [-6.721, 3.408, -14.023], [-6.252, -1.444, -13.972], [-3.344, -8.059, -13.971], [-6.003, -6.479, -13.964], [-3.594, -3.024, -13.965], [-8.417, -4.514, -13.919], [-8.87, 0.453, -13.918], [-4.102, 1.574, -13.904], [-1.646, -0.201, -13.902], [-5.919, -4.082, -12.862], [-3.679, -5.419, -12.86], [-6.509, 0.945, -12.774], [-10.778, -5.007, -12.772], [-5.827, -8.516, -11.847], [-3.757, -0.992, -11.835], [-1.899, -2.839, -11.754], [-7.686, -6.669, -11.752], [-9.469, -2.937, -11.604], [-7.809, -1.13, -11.604], [-5.701, 2.749, -11.437], [-7.737, 4.066, -11.436], [-5.695, -2.352, -11.352], [-3.889, -7.154, -11.349], [-1.949, -4.028, -9.679], [-7.646, -5.476, -9.679], [-1.933, 1.388, -9.663], [-3.816, -0.009, -9.658], [-5.753, -4.041, -9.638], [-3.84, -5.464, -9.636], [-9.58, -4.138, -9.593], [-7.712, 0.07, -9.592], [-5.747, 1.356, -9.55], [-0.007, 0.017, -9.549], [-5.761, -8.152, -7.717], [-1.945, -2.731, -7.708], [-3.842, -1.354, -7.716], [-9.605, -2.72, -7.703], [-7.659, -6.776, -7.709], [-7.69, -1.35, -7.703], [-5.762, -2.715, -7.683], [-3.839, -6.794, -7.683], [-5.745, 2.75, -7.661], [-7.705, 4.061, -7.661], [-5.765, -4.078, -5.763], [-5.764, 1.36, -5.762], [-1.923, -4.082, -5.774], [-5.765, -9.516, -5.783], [-9.611, -4.076, -5.773], [-3.843, 0.003, -5.78], [-7.687, -5.433, -5.772], [0.001, 0.006, -5.759], [-3.844, -5.436, -5.761], [-7.691, 0.002, -5.771], [-3.846, -1.36, -3.846], [-7.693, -6.8, -3.846], [-7.693, 4.08, -3.846], [-3.846, -6.8, -3.846], [-7.693, -1.36, -3.846], [-5.77, -8.159, -3.846], [-5.77, -2.72, -3.846], [-9.616, -2.72, -3.846], [-1.923, -2.72, -3.846], [-5.77, 2.72, -3.846], [-5.77, -9.519, -1.923], [-5.77, -4.08, -1.923], [-9.616, -4.08, -1.923], [-1.923, -4.08, -1.923], [-5.77, 1.36, -1.923], [-3.846, -5.44, -1.923], [-3.846, 0.0, -1.923], [-7.693, 0.0, -1.923], [0.0, 0.0, -1.923], [-7.693, -5.44, -1.923], [-3.846, -6.8, 0.0], [-3.846, -1.36, 0.0], [-7.693, -1.36, 0.0], [-7.693, 4.08, 0.0], [-7.693, -6.8, 0.0], [-1.923, -2.72, 0.0], [-5.77, -8.159, 0.0], [-5.77, 2.72, 0.0], [-9.616, -2.72, 0.0], [-5.77, -2.72, 0.0], [-1.923, -4.08, 1.923], [-5.77, -9.519, 1.923], [-5.77, 1.36, 1.923], [-9.616, -4.08, 1.923], [-5.77, -4.08, 1.923], [0.0, 0.0, 1.923], [-3.846, -5.44, 1.923], [-7.693, -5.44, 1.923], [-7.693, 0.0, 1.923], [-3.846, 0.0, 1.923], [-7.693, 4.08, 3.846], [-3.846, -6.8, 3.846], [-7.693, -6.8, 3.846], [-7.693, -1.36, 3.846], [-3.846, -1.36, 3.846], [-9.616, -2.72, 3.846], [-1.923, -2.72, 3.846], [-5.77, -2.72, 3.846], [-5.77, 2.72, 3.846], [-5.77, -8.159, 3.846], [-9.624, -4.098, 5.74], [-1.938, -4.091, 5.78], [-5.77, -4.074, 5.786], [-5.765, 1.364, 5.753], [-5.771, -9.519, 5.79], [-7.694, 0.013, 5.742], [-0.014, -0.01, 5.758], [-3.856, -0.006, 5.791], [-7.686, -5.431, 5.78], [-3.85, -5.453, 5.792], [-5.714, 2.775, 7.637], [-7.763, 4.014, 7.641], [-7.727, -1.356, 7.644], [-9.598, -2.737, 7.647], [-5.765, -8.152, 7.722], [-3.871, -1.374, 7.722], [-1.992, -2.752, 7.717], [-7.644, -6.77, 7.717], [-5.796, -2.723, 7.74], [-3.836, -6.811, 7.746], [-7.792, 0.3, 9.308], [-9.514, -4.388, 9.323], [-5.638, 1.219, 9.388], [-3.974, -10.754, 9.4], [-5.846, -4.13, 9.669], [-3.781, -5.421, 9.688], [-5.893, -9.353, 9.75], [-3.735, -0.194, 9.764], [-1.989, -3.803, 9.853], [-7.638, -5.74, 9.864], [-4.521, -7.254, 11.113], [-5.181, -2.311, 11.119], [-7.88, 4.056, 11.151], [-5.678, 2.705, 11.155], [-7.455, -0.859, 11.221], [-9.966, -3.253, 11.226], [-2.729, -1.814, 12.213], [-6.975, -7.732, 12.213], [-5.182, 0.15, 12.313], [-9.418, -5.808, 12.314], [-7.98, 1.696, 12.322], [-4.525, -9.71, 12.323], [-4.855, -4.783, 12.366], [-7.466, -3.122, 12.433], [-9.938, -0.989, 12.434], [-8.04, 4.278, 13.235], [-5.508, 2.483, 13.236], [-4.627, -7.187, 13.248], [-5.079, -2.374, 13.248], [-2.929, 0.661, 13.269], [-7.6, -0.577, 13.285], [-9.796, -3.538, 13.286], [-2.526, -4.167, 13.333], [-7.18, -5.386, 13.333], [-4.195, 1.584, 14.11], [-1.665, -0.264, 14.112], [-6.776, 3.379, 14.107], [-3.783, -3.26, 14.139], [-5.925, -6.3, 14.14], [-6.336, -1.467, 14.143], [-3.371, -8.093, 14.143], [-8.485, -4.485, 14.195], [-8.914, 0.368, 14.196], [-3.988, -0.844, 15.044], [-5.717, -8.713, 15.045], [-8.27, -6.898, 15.049], [-1.435, -2.659, 15.05], [-6.553, 0.969, 15.052], [-10.844, -5.086, 15.052], [-8.699, -2.058, 15.085], [-3.577, -5.679, 15.09], [-6.13, -3.878, 15.089], [-3.78, -3.253, 15.977], [-1.648, -0.254, 15.962], [-3.367, -8.109, 15.969], [-8.901, 0.365, 15.994], [-6.775, 3.381, 15.949], [-8.496, -4.482, 15.994], [-6.337, -1.449, 15.968], [-4.21, 1.575, 15.961], [-5.924, -6.305, 15.978], [-2.497, -4.164, 16.877], [-8.058, 4.286, 16.862], [-9.777, -3.575, 16.877], [-7.622, -0.543, 16.877], [-5.493, 2.476, 16.861], [-7.208, -5.394, 16.877], [-5.059, -2.352, 16.874], [-2.929, 0.661, 16.86], [-4.646, -7.206, 16.874], [-7.837, 1.876, 17.776], [-9.56, -5.994, 17.775], [-7.416, -2.965, 17.778], [-5.275, 0.064, 17.774], [-6.993, -7.808, 17.774], [-4.852, -4.779, 17.775], [-2.711, -1.75, 17.775], [-4.429, -9.622, 17.775], [-9.981, -1.153, 17.779], [-2.498, -4.167, 18.681], [-8.056, 4.286, 18.682], [-9.774, -3.574, 18.681], [-7.623, -0.544, 18.681], [-5.493, 2.475, 18.681], [-7.205, -5.39, 18.681], [-5.06, -2.355, 18.68], [-2.928, 0.661, 18.682], [-4.641, -7.204, 18.68], [-8.911, 0.364, 19.581], [-6.775, 3.38, 19.588], [-8.489, -4.479, 19.581], [-6.343, -1.452, 19.582], [-4.211, 1.568, 19.587], [-5.92, -6.296, 19.582], [-3.779, -3.263, 19.583], [-1.646, -0.246, 19.59], [-3.361, -8.108, 19.584], [-6.559, 0.965, 20.492], [-8.271, -6.897, 20.491], [-6.129, -3.872, 20.476], [-3.993, -0.847, 20.494], [-5.708, -8.712, 20.494], [-3.569, -5.685, 20.477], [-1.43, -2.66, 20.494], [-10.837, -5.084, 20.494], [-8.701, -2.059, 20.477], [-8.913, 0.358, 21.388], [-6.774, 3.379, 21.405], [-8.484, -4.475, 21.386], [-6.345, -1.458, 21.387], [-4.208, 1.568, 21.405], [-5.916, -6.291, 21.388], [-3.779, -3.266, 21.393], [-1.645, -0.246, 21.412], [-3.358, -8.106, 21.393], [-7.636, -0.556, 22.267], [-5.491, 2.474, 22.308], [-7.193, -5.375, 22.266], [-5.061, -2.366, 22.289], [-2.928, 0.664, 22.306], [-4.635, -7.198, 22.29], [-2.501, -4.173, 22.29], [-8.054, 4.284, 22.306], [-9.768, -3.565, 22.289]]}, "structure_relaxed_in_r2scan": {"lattice_angstrom": [[-7.693, 5.44, 0.0], [-3.846, -10.879, 0.0], [-0.696, 7.229, 39.969]], "species": ["Zr", "Zr", "Zr", "Zr", "Zr", "Zr", "Zr", "Zr", "Zr", "B", "B", "B", "B", "B", "B", "B", "B", "B", "B", "B", "B", "B", "B", "B", "B", "B", "B", "Zr", "Zr", "Zr", "Zr", "Zr", "Zr", "Zr", "Zr", "Zr", "Si", "Si", "Si", "Si", "Si", "Si", "Si", "Si", "Si", "Si", "Si", "Si", "Si", "Si", "Si", "Si", "Si", "Si", "Si", "Si", "Si", "Si", "Si", "Si", "Si", "Si", "Si", "Si", "Si", "Si", "Si", "Si", "Si", "Si", "Si", "Si", "Si", "Si", "Si", "Si", "Si", "Si", "Si", "Si", "Si", "Si", "Si", "Si", "Si", "Si", "Si", "Si", "Si", "Si", "Si", "Si", "Si", "Si", "Si", "Si", "Si", "Si", "Si", "Si", "Si", "Si", "Si", "Si", "Si", "Si", "Si", "Si", "Si", "Si", "Si", "Si", "Si", "Si", "Si", "Si", "Si", "Si", "Si", "Si", "Si", "Si", "Si", "Si", "Si", "Si", "Si", "Si", "Si", "Si", "Si", "Si", "Si", "Si", "Si", "Si", "Si", "Si", "Si", "Si", "Si", "Si", "Si", "Si", "Si", "Si", "Si", "Si", "Si", "Si", "Si", "Si", "Si", "Si", "Si", "Si", "Si", "Si", "Si", "Si", "Si", "Si", "Si", "Si", "Si", "Si", "Zr", "Zr", "Zr", "Zr", "Zr", "Zr", "Zr", "Zr", "Zr", "B", "B", "B", "B", "B", "B", "B", "B", "B", "B", "B", "B", "B", "B", "B", "B", "B", "B", "Zr", "Zr", "Zr", "Zr", "Zr", "Zr", "Zr", "Zr", "Zr", "B", "B", "B", "B", "B", "B", "B", "B", "B", "B", "B", "B", "B", "B", "B", "B", "B", "B", "Zr", "Zr", "Zr", "Zr", "Zr", "Zr", "Zr", "Zr", "Zr", "B", "B", "B", "B", "B", "B", "B", "B", "B", "B", "B", "B", "B", "B", "B", "B", "B", "B", "Zr", "Zr", "Zr", "Zr", "Zr", "Zr", "Zr", "Zr", "Zr", "B", "B", "B", "B", "B", "B", "B", "B", "B", "B", "B", "B", "B", "B", "B", "B", "B", "B"], "cartesian_positions_angstrom": [[-2.874, 0.685, -16.757], [-4.998, -2.323, -16.721], [-4.598, -7.183, -16.72], [-5.444, 2.486, -16.733], [-8.0, 4.326, -16.732], [-7.15, -5.375, -16.71], [-2.446, -4.133, -16.71], [-7.574, -0.52, -16.689], [-9.715, -3.546, -16.689], [-6.962, -7.822, -15.842], [-2.634, -1.685, -15.842], [-4.798, -4.753, -15.817], [-7.787, 1.912, -15.798], [-9.502, -5.979, -15.798], [-5.217, 0.097, -15.812], [-4.381, -9.605, -15.812], [-7.37, -2.946, -15.757], [-9.919, -1.122, -15.756], [-3.922, -0.775, -15.012], [-5.676, -8.733, -15.013], [-1.352, -2.574, -14.966], [-8.244, -6.932, -14.965], [-8.643, -2.032, -14.901], [-6.053, -3.859, -14.927], [-3.543, -5.648, -14.927], [-6.488, 1.0, -14.91], [-10.802, -5.068, -14.91], [-6.722, 3.406, -14.031], [-6.238, -1.445, -13.973], [-3.358, -8.061, -13.97], [-6.021, -6.51, -13.954], [-3.575, -2.997, -13.952], [-8.425, -4.533, -13.912], [-8.865, 0.466, -13.912], [-4.086, 1.555, -13.935], [-1.662, -0.185, -13.937], [-5.875, -4.105, -12.869], [-3.724, -5.402, -12.868], [-6.499, 0.945, -12.783], [-10.791, -5.013, -12.784], [-5.876, -8.47, -11.796], [-3.717, -1.03, -11.799], [-1.902, -2.876, -11.738], [-7.692, -6.632, -11.737], [-9.437, -2.958, -11.632], [-7.848, -1.108, -11.632], [-5.697, 2.751, -11.45], [-7.746, 4.062, -11.45], [-5.711, -2.361, -11.356], [-3.88, -7.146, -11.354], [-1.94, -4.062, -9.664], [-7.658, -5.446, -9.663], [-1.936, 1.384, -9.643], [-3.815, -0.012, -9.644], [-5.754, -4.033, -9.63], [-3.841, -5.476, -9.629], [-9.6, -4.13, -9.603], [-7.691, 0.06, -9.602], [-5.739, 1.363, -9.556], [-0.014, 0.008, -9.555], [-5.762, -8.153, -7.704], [-1.944, -2.741, -7.706], [-3.839, -1.358, -7.705], [-9.61, -2.719, -7.71], [-7.659, -6.771, -7.707], [-7.685, -1.354, -7.711], [-5.756, -2.719, -7.675], [-3.844, -6.794, -7.675], [-5.74, 2.751, -7.667], [-7.709, 4.056, -7.667], [-5.765, -4.08, -5.758], [-5.763, 1.362, -5.766], [-1.922, -4.084, -5.772], [-5.767, -9.518, -5.778], [-9.613, -4.074, -5.778], [-3.842, 0.003, -5.777], [-7.687, -5.432, -5.771], [0.001, 0.001, -5.764], [-3.843, -5.436, -5.757], [-7.688, -0.002, -5.777], [-3.846, -1.36, -3.846], [-7.693, -6.8, -3.846], [-7.693, 4.08, -3.846], [-3.846, -6.8, -3.846], [-7.693, -1.36, -3.846], [-5.77, -8.159, -3.846], [-5.77, -2.72, -3.846], [-9.616, -2.72, -3.846], [-1.923, -2.72, -3.846], [-5.77, 2.72, -3.846], [-5.77, -9.519, -1.923], [-5.77, -4.08, -1.923], [-9.616, -4.08, -1.923], [-1.923, -4.08, -1.923], [-5.77, 1.36, -1.923], [-3.846, -5.44, -1.923], [-3.846, 0.0, -1.923], [-7.693, 0.0, -1.923], [0.0, 0.0, -1.923], [-7.693, -5.44, -1.923], [-3.846, -6.8, 0.0], [-3.846, -1.36, 0.0], [-7.693, -1.36, 0.0], [-7.693, 4.08, 0.0], [-7.693, -6.8, 0.0], [-1.923, -2.72, 0.0], [-5.77, -8.159, 0.0], [-5.77, 2.72, 0.0], [-9.616, -2.72, 0.0], [-5.77, -2.72, 0.0], [-1.923, -4.08, 1.923], [-5.77, -9.519, 1.923], [-5.77, 1.36, 1.923], [-9.616, -4.08, 1.923], [-5.77, -4.08, 1.923], [0.0, 0.0, 1.923], [-3.846, -5.44, 1.923], [-7.693, -5.44, 1.923], [-7.693, 0.0, 1.923], [-3.846, 0.0, 1.923], [-7.693, 4.08, 3.846], [-3.846, -6.8, 3.846], [-7.693, -6.8, 3.846], [-7.693, -1.36, 3.846], [-3.846, -1.36, 3.846], [-9.616, -2.72, 3.846], [-1.923, -2.72, 3.846], [-5.77, -2.72, 3.846], [-5.77, 2.72, 3.846], [-5.77, -8.159, 3.846], [-9.624, -4.095, 5.737], [-1.934, -4.091, 5.773], [-5.773, -4.075, 5.778], [-5.765, 1.371, 5.755], [-5.766, -9.523, 5.788], [-7.69, 0.013, 5.737], [-0.008, -0.015, 5.758], [-3.854, -0.002, 5.79], [-7.686, -5.43, 5.773], [-3.846, -5.448, 5.78], [-5.702, 2.772, 7.648], [-7.764, 4.019, 7.652], [-7.722, -1.352, 7.641], [-9.593, -2.737, 7.645], [-5.754, -8.157, 7.713], [-3.868, -1.362, 7.722], [-1.994, -2.755, 7.709], [-7.63, -6.767, 7.708], [-5.786, -2.719, 7.719], [-3.834, -6.808, 7.721], [-7.805, 0.313, 9.312], [-9.49, -4.398, 9.322], [-5.643, 1.213, 9.41], [-3.962, -10.743, 9.421], [-5.83, -4.111, 9.654], [-3.796, -5.441, 9.674], [-5.891, -9.326, 9.762], [-3.716, -0.202, 9.784], [-2.03, -3.797, 9.852], [-7.591, -5.75, 9.863], [-4.521, -7.24, 11.104], [-5.187, -2.312, 11.113], [-7.864, 4.063, 11.17], [-5.697, 2.704, 11.175], [-7.447, -0.851, 11.214], [-9.966, -3.264, 11.219], [-2.734, -1.827, 12.171], [-6.968, -7.714, 12.174], [-5.181, 0.168, 12.308], [-9.399, -5.79, 12.29], [-7.997, 1.68, 12.299], [-4.521, -9.723, 12.316], [-4.856, -4.779, 12.347], [-7.475, -3.105, 12.43], [-9.929, -1.006, 12.428], [-8.041, 4.278, 13.246], [-5.509, 2.486, 13.246], [-4.619, -7.186, 13.246], [-5.087, -2.373, 13.249], [-2.93, 0.664, 13.254], [-7.61, -0.569, 13.29], [-9.787, -3.544, 13.291], [-2.529, -4.174, 13.307], [-7.18, -5.379, 13.308], [-4.191, 1.592, 14.108], [-1.669, -0.268, 14.108], [-6.775, 3.382, 14.122], [-3.79, -3.26, 14.126], [-5.917, -6.296, 14.124], [-6.337, -1.462, 14.145], [-3.368, -8.092, 14.146], [-8.485, -4.479, 14.192], [-8.914, 0.366, 14.192], [-3.996, -0.847, 15.032], [-5.71, -8.708, 15.034], [-8.269, -6.889, 15.042], [-1.439, -2.667, 15.043], [-6.553, 0.973, 15.045], [-10.845, -5.09, 15.046], [-8.699, -2.056, 15.089], [-3.577, -5.683, 15.084], [-6.13, -3.872, 15.084], [-3.782, -3.25, 15.974], [-1.647, -0.253, 15.959], [-3.366, -8.105, 15.976], [-8.902, 0.363, 15.992], [-6.776, 3.382, 15.959], [-8.496, -4.478, 15.992], [-6.34, -1.45, 15.977], [-4.212, 1.576, 15.959], [-5.923, -6.305, 15.975], [-2.499, -4.162, 16.881], [-8.062, 4.284, 16.87], [-9.778, -3.575, 16.886], [-7.621, -0.54, 16.887], [-5.491, 2.479, 16.87], [-7.206, -5.392, 16.881], [-5.056, -2.348, 16.882], [-2.929, 0.662, 16.862], [-4.648, -7.207, 16.882], [-7.839, 1.874, 17.782], [-9.56, -5.989, 17.78], [-7.417, -2.964, 17.784], [-5.275, 0.065, 17.782], [-6.992, -7.804, 17.776], [-4.851, -4.778, 17.786], [-2.712, -1.752, 17.776], [-4.43, -9.62, 17.784], [-9.982, -1.152, 17.785], [-2.499, -4.168, 18.696], [-8.06, 4.289, 18.697], [-9.775, -3.575, 18.697], [-7.624, -0.541, 18.697], [-5.494, 2.475, 18.695], [-7.206, -5.39, 18.695], [-5.06, -2.354, 18.695], [-2.928, 0.66, 18.696], [-4.644, -7.201, 18.695], [-8.91, 0.367, 19.599], [-6.776, 3.381, 19.606], [-8.491, -4.482, 19.598], [-6.341, -1.448, 19.599], [-4.21, 1.569, 19.604], [-5.921, -6.295, 19.599], [-3.778, -3.262, 19.601], [-1.647, -0.244, 19.607], [-3.365, -8.109, 19.601], [-6.559, 0.967, 20.514], [-8.274, -6.896, 20.514], [-6.131, -3.87, 20.503], [-3.993, -0.846, 20.516], [-5.709, -8.711, 20.524], [-3.57, -5.685, 20.505], [-1.431, -2.658, 20.524], [-10.84, -5.083, 20.516], [-8.703, -2.059, 20.502], [-8.914, 0.36, 21.417], [-6.777, 3.381, 21.431], [-8.487, -4.473, 21.41], [-6.347, -1.457, 21.41], [-4.21, 1.569, 21.431], [-5.919, -6.289, 21.416], [-3.776, -3.26, 21.418], [-1.647, -0.245, 21.447], [-3.365, -8.11, 21.418], [-7.637, -0.552, 22.302], [-5.493, 2.475, 22.336], [-7.197, -5.377, 22.302], [-5.055, -2.362, 22.316], [-2.933, 0.668, 22.348], [-4.637, -7.198, 22.326], [-2.503, -4.17, 22.326], [-8.054, 4.282, 22.349], [-9.778, -3.566, 22.316]]}}], "notes_on_the_results": {"notes": ["the chemical potentials given are in the middle of the range that the two crystals allow; the search could add or remove atoms at those, as if from a reservoir, and the interface energy includes what that gained; had the two crystals been their only source, with pure elements left over, the same cells would give about 3.1 J/m², or less if those elements reacted in turn"]}, "run_times": ["structure search with the learned potential PET-MAD, 7 runs (156 to 286 atoms): 518 to 1,687 s each on 16 vCPUs (AMD EPYC, Intel Xeon).", "r²SCAN relaxation in our DFT code (286 atoms): 229 s on 60 vCPUs (AMD EPYC).", "r²SCAN single point in our DFT code (286 atoms): 397 s on 60 vCPUs (AMD EPYC).", "r²SCAN relaxation in our DFT code, 2 runs (234 to 274 atoms): 260 to 320 s each on 16 vCPUs (AMD EPYC, Intel Xeon).", "r²SCAN single point in our DFT code, 2 runs (234 to 274 atoms): 239 to 473 s each on 16 vCPUs (AMD EPYC, Intel Xeon)."]}